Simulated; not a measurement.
{"formula": "TiV2S4", "space_group": "C2/m", "property": "relaxed structure and formation energy", "method": {"name": "r²SCAN", "program": "dft", "known_error": "On magnetic metals in our tests, it missed measured formation enthalpies by 0.08 eV per atom and volumes by 2% on average. Its competing phases and elements may have used any of our builds. Put on one zero, their energies agreed within 0.13 meV per atom in nine of ten, but about one magnetic run in fifty ended in another state."}, "notes": ["A learned potential took the relaxation's first steps, and DFT finished it. No distortion of lower symmetry was looked for, except any that an order of spins or orbitals brings, so the crystal may be unstable against one.", "The hull is built from a list of measured and predicted phases of these elements, in the same method. Most of those were relaxed by a learned potential and then loosely by DFT, which in a few left the potential's cell as it was.", "In our tests the cohesive energies of 22 transition metals missed by 0.4 eV per atom on average, and a compound carries its elements' errors in proportion.", "A label such as S1 counts that element's sites, in the structure's order.", "The formation energy is relative to ω-Ti (lower in r²SCAN than its usual form), bcc V and orthorhombic S₈.", "Our list of phases has no other structure of this formula, so none was compared.", "Without a U, r²SCAN can turn an insulating sulfide or selenide with moments into a metal, as r²SCAN did GaV₄S₈ in our tests, though most such metals had no gap in HSE06 either.", "r²SCAN can give a metal moments that are too large, or that the real one lacks, and can choose the wrong order."], "caution": "Some of these results are doubtful; see the notes after them.", "structure": {"cell": {"a": 12.833, "b": 3.506, "c": 6.031, "beta": 118.18}, "sites": [["Ti", "2a", 0, 0, 0], ["V", "4i", 0.2577, 0, 0.2804], ["S", "4i", 0.1204, 0, 0.4514], ["S", "4i", 0.3702, 0, 0.0314]], "relaxed_in": "r²SCAN", "before_relaxation": {"source": "a guess, made by putting other elements into another crystal's structure, and relaxing or resizing it with learned potentials", "space_group": "C2/m", "cell": {"a": 12.776, "b": 3.254, "c": 5.918, "beta": 115.16}, "sites": [["Ti", "2a", 0, 0, 0], ["V", "4i", 0.2591, 0, 0.3212], ["S", "4i", 0.1108, 0, 0.4473], ["S", "4i", 0.3581, 0, 0.016]]}}, "values": {"formation_energy_eV_per_atom": -1.399, "energy_above_hull_meV_per_atom": 33, "cohesive_energy_eV_per_atom": 5.09, "band_gap_eV": 0.0, "states_at_fermi_level_per_eV_per_atom": 0.2, "unenhanced_sommerfeld_coefficient_mJ_per_K2_per_mol_of_atoms": 0.48, "density_g_per_cm3": 3.86, "volume_Å3_per_atom": 17.08, "magnetic_order": "antiferromagnetic", "kind_of_order_is_decided_in_this_method": true, "net_moment_μB_per_formula_unit": 0.0, "dimensions_of_bonding": 3, "is_polar": false, "nearest_neighbours_Å": {"V–S": 2.4, "Ti–S": 2.41}, "neighbours": {"Ti": "6 S (2 at 2.41 and 4 at 2.49 Å) and 2 V at 2.92 Å [TiS₆ octahedron]", "V": "6 S (2 at 2.40, 1 at 2.43 and 3 at 2.53 Å) and 1 Ti at 2.92 Å [VS₆ octahedron, angles 85 to 95°]", "S1": "3 V (2 at 2.40 and 1 at 2.43 Å) and 1 Ti at 2.41 Å", "S2": "2 Ti at 2.49 Å and 3 V at 2.53 Å"}, "shortest_distances_of_other_pairs_Å": {"V–V": 3.26, "Ti–Ti": 3.51}, "lowest_mixture_of_other_formulas": [{"formula": "V3S4", "space_group": "C2/m", "share_of_atoms": 0.5, "formation_energy_eV_per_atom": -1.304, "structure_is_from": "the Materials Project"}, {"formula": "Ti2VS4", "space_group": "C2/m", "share_of_atoms": 0.5, "formation_energy_eV_per_atom": -1.56, "structure_is_from": "the Materials Project"}], "energy_above_that_mixture_meV_per_atom": 33}, "notes_on_the_results": {"notes": ["The states at the Fermi level are averaged over about 0.1 eV. Its bands overlap so little that this average may be what gives it most of them, so they and the Sommerfeld coefficient are only rough.", "Through its 6 S, Ti shares faces with 2 V, edges with 2 Ti, and corners with 12 V. Through its 6 S, V shares a face with 1 Ti, edges with 6 V, and corners with 6 Ti.", "It has no gap, as the valence and conduction bands overlap, by at least 0.04 eV."]}, "run_times": {"relaxation_and_ground_state": ["The learned potential PET-OMat, first guess at the structure, which DFT may not use (7 atoms): 9 s on 4 vCPUs (AMD EPYC).", "r²SCAN single point, 2 runs (7 atoms): 11 s (80 k-points, spin-polarised) and 11 s (432 k-points, light settings) on 4 vCPUs (AMD EPYC).", "r²SCAN single point, 36 runs (spin-polarised): from 7 s (7 atoms, 432 k-points, light settings) to 37 s (14 atoms, 6×6×6 k-mesh) on 16 vCPUs, summing to 7.2 min.", "r²SCAN relaxation, 8 runs (spin-polarised): from 12 s (7 atoms, 324 k-points, 2 steps) to 50 s (14 atoms, 6×6×6 k-mesh, 8 steps) on 16 vCPUs (AMD EPYC), summing to 4.2 min.", "r²SCAN single point (7 atoms, 384 k-points, spin-polarised, light settings): 49 s on 16 vCPUs (AMD EPYC).", "r²SCAN single point with band energies, 2 runs (7 atoms, 768 k-points, spin-polarised): 20 s (bands at 14 k-points) and 26 s (bands at 483 k-points) on 16 vCPUs (AMD EPYC).", "Together these used 3.5 vCPU-hours."]}}